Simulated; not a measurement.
{"formula": "Ba2Ag3ZnAl4", "space_group": "P-4m2", "property": "orbital make-up of the electronic states", "method": {"name": "r²SCAN, with Löwdin's projections of the states", "program": "our DFT code", "known_error": "In our tests on 61 crystals, our DFT code and VASP agreed within 0.05 eV on a centre and 1 point on a share nine times in ten, but another choice of orbitals often changes a share by 10 to 60% of itself, and typically moves a centre by 0.1 eV, or by 0.3 for an early metal's d and 0.7 for a metal's p."}, "notes": ["Our DFT code projects the states on free atoms' orbitals, made orthogonal by Löwdin's method, and our own script averages over energy, so counts and shares are approximate.", "A shell's centre is the mean energy of the middle 80% of its filled states, over all its element's atoms, and its marks are the means around their 10% and 90% points. Its count includes its share of the bonds, so a formally empty shell has one too.", "In our tests against measurement (in arXiv:1505.05245 and arXiv:2007.11150), r²SCAN put the d states of Zn and Cd 1.6 to 3.2 eV too high.", "Energies are from the Fermi level, and states are counted down to −12 eV, or −17 for Ba 5p, Zn 3d and Al 3p. A shell may have gaps between its marks, so its centre is a mean and needn't be a level. Weight in a distant band can pull a mark far out, and the centre too.", "Densities of states are of both spins, and are converged to about 5%, except beside narrow peaks and in dips. Those at the Fermi level are averaged over about 0.1 eV, so beside a steep edge they take in its tail.", "The rest of the states lies in shells that aren't named, such as most elements' outer s, or in no orbital, as between the atoms. Most metals' empty p shells aren't projected on, so their neighbours' counts and shares take in part of that weight.", "The empty d shell of Ba is projected on for the shares, and not for the counts.", "The d shell of Ba is wide enough to take in part of the neighbours' states, so its weight at the Fermi level can be too high.", "These states are calculated without spin–orbit coupling, which would split Ba 5p."], "structure": {"cell": {"a": 4.603, "c": 11.08}, "sites": [["Ba", "2g", 0, 0.5, 0.2469], ["Ag", "1a", 0, 0, 0], ["Ag", "2g", 0, 0.5, 0.6269], ["Zn", "1b", 0.5, 0.5, 0], ["Al", "1c", 0.5, 0.5, 0.5], ["Al", "1d", 0, 0, 0.5], ["Al", "2g", 0, 0.5, 0.8802]], "relaxed_in": "r²SCAN", "starting_structure": "a calculated one from the Alexandria database"}, "values": {"filled_shells": {"Ba 5p": {"electrons_per_atom": 6.0, "centre_eV": -13.37, "lower_mark_eV": -13.5, "upper_mark_eV": -12.6}, "Ag 4d": {"electrons_per_atom": 9.8, "centre_eV": -5.31, "lower_mark_eV": -5.9, "upper_mark_eV": -4.6}, "Zn 3d": {"electrons_per_atom": 10.0, "centre_eV": -7.33, "lower_mark_eV": -7.5, "upper_mark_eV": -7.0}, "Al 3p": {"electrons_per_atom": 2.7, "centre_eV": -2.16, "lower_mark_eV": -6.3, "upper_mark_eV": -0.2}}, "states_at_the_fermi_level_per_eV_per_atom": 0.63, "mean_states_per_eV_per_atom_in_ranges_from_the_fermi_level": {"−1.5 to 0 eV": 0.51, "−0.3 to 0 eV": 0.61, "0 to 0.3 eV": 0.53, "0 to 1.5 eV": 0.4}, "shares_at_the_fermi_level_percent": {"Al 3p": 56, "Ba 5d": 27, "Ag 4d": 3, "the rest": 13}, "states_at_the_fermi_level_per_eV_per_atom_of_its_element": {"Ba 5d": 0.84, "Ag 4d": 0.073, "Zn 3d": 0.016, "Al 3p": 0.88}}, "ground_state": {"method": "r²SCAN", "program": "our DFT code", "energy_above_hull_meV_per_atom": 86, "magnetic_order": "none"}, "notes_on_the_results": {"notes": ["Within 1.5 eV of the Fermi level the density of states, per eV and atom and averaged over about 0.1 eV, is highest (0.68) at −0.40 eV. It stays above half of that from −1.53 to +1.08 eV, which reaches beyond those 1.5 eV. Within 1.5 eV of the Fermi level it is lowest (0.28) at the upper end of that range."]}, "run_times": {"this_property": ["Our DFT code, r²SCAN single point with density of states, 2 runs (10 atoms, 256 k-points, 1,176-point k-mesh for the density of states): 44 to 70 s each on 16 vCPUs (Intel Xeon).", "Of these, the runs added for the analysis of the shells (methods run: r²SCAN) used 12 vCPU-minutes.", "Of these, the runs added for the analysis of the Fermi level (methods run: r²SCAN) used 19 vCPU-minutes.", "A calculation may also rest on runs that weren't added for it."]}}